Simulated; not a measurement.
{"formula": "LiFeO2", "space_group": "Pna2_1", "property": "band gap", "method": {"name": "HSE06, without phonons or spin–orbit coupling", "program": "dft", "known_error": "In our tests on 44 magnetic insulators of 3d metals, HSE06 missed the measured gap, mostly an edge of absorption, by 0.7 eV on average, and was usually too wide."}, "notes": ["Excitations within a partly filled d shell can absorb light far below this gap.", "Coordinates of k are in the reciprocal axes of the conventional cell.", "The remaining notes are on the crystal's structure and ground state.", "r²SCAN+U can choose the wrong magnetic order, or give one to a crystal that really has none."], "caution": "The crystal's structure or ground state is in some doubt; see the notes after the results.", "structure": {"cell": {"a": 5.484, "b": 6.37, "c": 5.055}, "sites": [["Li", "4a", 0.0821, 0.1245, 0], ["Fe", "4a", 0.0854, 0.6262, 0.004], ["O", "4a", 0.0735, 0.6146, 0.3754], ["O", "4a", 0.0892, 0.1354, 0.3936]], "relaxed_in": "r²SCAN+U (U = 2.5 eV on Fe)", "starting_structure": "a calculated one from the Materials Cloud three-dimensional crystals database, as copied in the data set Massive Atomic Diversity"}, "values": {"band_gap_eV": 4.64, "gap_type": "indirect", "valence_top_at": "zone-boundary point k = (0.5, 0, 0)", "conduction_bottom_at": "zone-boundary point k = (0.5, 0.5, 0.5)", "least_direct_gap_eV": 4.73, "least_direct_gap_at": "zone-boundary point k = (0.5, 0.5, 0.5)", "sizes_of_the_largest_moments_within_atomic_spheres_μB": {"Fe": 3.76}}, "measured": ["Measured on LiFeO2 (tetragonal, I41/amd): ordered moment 4.5 μB (for Fe, 77 K)."], "ground_state": {"method": "r²SCAN+U", "program": "dft", "energy_above_hull_meV_per_atom": 12, "band_gap_eV": 3.54, "magnetic_order": "antiferromagnetic"}, "notes_on_the_results": {"notes": ["The remaining notes are on the crystal's structure and ground state.", "The crystal lies 12 meV per atom above another structure of this formula, one from the Materials Project in space group I4_1/amd."]}, "run_times": {"this_property": ["HSE06 single point with band energies (16 atoms, 36 k-points, bands at 8 k-points, spin-polarised): 58 s on 16 vCPUs (AMD EPYC)."]}}